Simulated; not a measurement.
{"formula": "Sc2WC2", "space_group": "C2/c", "property": "plasma frequency and Fermi velocity", "method": {"name": "r²SCAN", "program": "The DFT code and BoltzTraP2 26.3.1", "known_error": "In our tests on 28 metals, its plasma frequencies missed the measured ones by 13% in the median and were mostly too high, most of all in the magnets Fe and FeSn, at 1.7 and 2.6 times the measured."}, "notes": ["BoltzTraP2 interpolated the bands from 1199 irreducible k-points. The sums over the Fermi surface are at 300 K, without spin–orbit coupling. The plasma frequency is Drude's, unscreened. All electrons are taken to have one mean free path λ, which isn't calculated. Correlations that make electrons heavier are left out."], "structure": {"cell": {"a": 5.47, "b": 9.742, "c": 5.487, "beta": 106.88}, "sites": [["Sc", "4e", 0, 0.0844, 0.25], ["Sc", "4e", 0, 0.7614, 0.25], ["W", "4e", 0, 0.4503, 0.25], ["C", "8f", 0.2296, 0.418, 0.9992]], "relaxed_in": "r²SCAN", "starting_structure": "a calculated one from the Alexandria database"}, "values": {"plasma_frequency_eV": 3.02, "rms_fermi_velocity_1e5_m_per_s": 3.54, "resistivity_times_mean_free_path_1e-16_ohm_m2": 20.2, "lowest_plasma_frequency_eV": 2.77, "highest_plasma_frequency_eV": 3.35, "resistivity_times_mean_free_path_along_best_axis_1e-16_ohm_m2": 16.4, "resistivity_times_mean_free_path_along_worst_axis_1e-16_ohm_m2": 23.8}, "ground_state": {"method": "r²SCAN", "program": "dft", "energy_above_hull_meV_per_atom": 0, "magnetic_order": "none"}, "notes_on_the_results": {"notes": ["The plasma frequency is 3.35 eV at 6° from [101], 2.90 at 6° from [10−1] and 2.77 along b, with a root mean square of 3.02. On their own k-mesh, these sums have 0.39 states per eV and atom at the Fermi level.", "The resistivity times λ is 16.4 × 10⁻¹⁶ Ω m² at 9° from [101], 21.9 at 9° from [10−1] and 23.8 along b, with a harmonic mean of 20.2."]}, "run_times": {"this_property": ["r²SCAN single point with band energies, 5 runs (10 atoms, 288 k-points): from 8 s (bands at 159 k-points) to 25 s (bands at 1,199 k-points) on 16 vCPUs (AMD EPYC), summing to 73 s.", "BoltzTraP2, band interpolation and Boltzmann transport, 3 runs (10 atoms, 5 bands): from 3 s (159 irreducible k-points) to 6 s (1,199 irreducible k-points) on 4 vCPUs (AMD EPYC), summing to 13 s.", "Together these used 20 vCPU-minutes."]}}